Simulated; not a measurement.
{"formula": "NbSbO4", "space_group": "Pna2_1", "property": "the electronic and static permittivities, Born charges and optical vibrations at Γ", "method": {"name": "the dielectric response, starting from the crystal as relaxed in PBE", "program": "our DFT code", "run_in": "PBE", "as_run": ["Our DFT code calculated the response to a field and the vibrations at Γ by perturbation theory in PBE, for the relaxed crystal."], "by_quantity": ["birefringence: PBE, of the electrons alone, at long wavelengths; in size", "refractive index: PBE, of the electrons alone, at long wavelengths"], "in_general": "Perturbation theory gives the electronic permittivity and, except in most magnets, the Born charges. Where it can't take the ground state's functional, another stands in. Harmonic vibrations give the ions' part. Against measurements, r²SCAN's electronic permittivity was typically 5% off (HSE06's 2%), at worst 31% high or 66% low, and the top frequency 3%. Across 120 crystals, r²SCAN's static permittivity was typically 4% off below 20, and 21% above. Our DFT code gives the electrons' response and force constants. A repeat uses VASP. Our own scripts take slopes where runs give only forces or Berry phases, impose symmetry and sum rules, find the modes, and apply Gonze and Lee's formulas."}, "notes": ["Our DFT code calculated the response to a field and the vibrations at Γ by perturbation theory in PBE, for the relaxed crystal."], "caution": "Some of these results are doubtful; see the notes after them.", "structure": {"cell": {"a": 5.665, "b": 5.044, "c": 11.975}, "sites": [["Nb", "4a", 0.1137, 0.0049, 0], ["Sb", "4a", 0.0125, 0.4411, 0.2507], ["O", "4a", 0.0831, 0.7295, 0.4461], ["O", "4a", 0.105, 0.2429, 0.5458], ["O", "4a", 0.1655, 0.8361, 0.8426], ["O", "4a", 0.1755, 0.1636, 0.1524]], "relaxed_in": "PBE", "starting_structure": "a measured one from the Crystallography Open Database"}, "values": {"electronic_permittivity": 5.89, "static_permittivity": null, "refractive_index": 2.427, "birefringence": 0.04, "lowest_optical_vibration_at_Γ_in_cm⁻¹": 20, "highest_vibration_at_Γ_without_the_longitudinal_shift_in_cm⁻¹": 876, "highest_vibration_at_Γ_with_the_longitudinal_shift_in_cm⁻¹": 876}, "notes_on_the_results": {"notes": ["Electronic permittivity ε∞, with the ions held: 6.00 along a, 5.80 along b and 5.88 along c, with a mean of 5.89. Well below the gap and above the vibrations, the mean gives a refractive index of 2.427, and the birefringence is 0.040.", "Born charges in e, as means over directions: Nb +7.42 (principal values +6.80, +7.24 and +8.21), Sb +4.15 (principal values +3.33, +4.22 and +4.89), O1 −3.02 (principal values −5.79, −2.11 and −1.16), O2 −2.97 (principal values −5.99, −1.72 and −1.21), O3 −2.72 (principal values −4.18, −3.05 and −0.92), O4 −2.86 (principal values −4.75, −2.89 and −0.92). For a shift and a field along c they are +6.88, +4.48, −2.14, −1.74, −3.52 and −3.96.", "The static permittivity is too unsure to count as a result. A polar vibration, at 20 cm⁻¹, is too near zero to tell whether the crystal would distort, since for such a vibration a real frequency under 23 cm⁻¹ can't be told from an imaginary one. As calculated, the static permittivity would be 27.5 along a, 31.3 along b and 427 along c, with a mean of 162. The polar vibrations' mean frequency, weighted by what each adds and taken over inverse squares, is only roughly 23 cm⁻¹.", "Optical vibrations at Γ, without the longitudinal shift, run from 20 to 876 cm⁻¹, and number 69. The lowest one's kinetic energy is 61% Sb and 32% O, and the highest one's 97% O. With the field that a long polar wave brings, the highest frequency in any direction is 876 cm⁻¹."], "on_the_method": {"caveats": ["The static permittivity is too unsure to count as a result. A polar vibration, at 20 cm⁻¹, is too near zero to tell whether the crystal would distort, since for such a vibration a real frequency under 23 cm⁻¹ can't be told from an imaginary one."]}}, "run_times": {"this_calculation": ["Our DFT code, PBE DFPT Γ-point phonons, permittivity and Born charges with their ground state (24 atoms, 48 k-points, 192-point k-mesh for the field's response in a reduced basis): 13 min on 16 vCPUs (Intel Xeon)."]}}